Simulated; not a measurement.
{"formula": "Ba2CoTeO6", "space_group": "Fm-3m", "property": "altermagnetism and spin splitting", "method": {"name": "r²SCAN+U (U = 2.3 eV on Co)", "program": "dft", "known_error": "Its classing of a given order agreed with a second analysis for all 137 antiferromagnets in our tests, so it is as sure as the calculated order and structure."}, "notes": ["The values leave out spin–orbit coupling.", "The remaining notes are on the crystal's structure and ground state.", "In our tests on oxides, the gap in r²SCAN with a U missed measured ones by 0.5 eV on average, and was about as often too wide as too narrow.", "r²SCAN+U can choose the wrong magnetic order, or give one to a crystal that really has none."], "structure": {"cell": {"a": 8.155}, "sites": [["Ba", "8c", 0.25, 0.25, 0.25], ["Co", "4a", 0, 0, 0], ["Te", "4b", 0.5, 0.5, 0.5], ["O", "24e", 0.2622, 0, 0]], "relaxed_in": "r²SCAN+U (U = 2.3 eV on Co)", "starting_structure": "a calculated one from the Alexandria database"}, "values": {"is_altermagnet": false, "largest_spin_moment_within_a_sphere_μB": 2.63}, "ground_state": {"method": "r²SCAN+U", "program": "dft", "energy_above_hull_meV_per_atom": 0, "magnetic_order": "antiferromagnetic"}, "notes_on_the_results": {"notes": ["In the calculated order, spins are opposed in 2/3 of the Co–Co pairs at 5.77 Å and in none at 8.16 Å. The real crystal's pattern can be another.", "It isn't an altermagnet, since a translation takes one spin's atoms to the other's, which makes the two spins' bands the same at every k-point. None of the orders that were searched is one."]}}